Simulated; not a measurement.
{"formula": "SrPdCuSb2", "space_group": "P4/nmm", "property": "relaxed structure and formation energy", "method": {"name": "r²SCAN", "program": "dft", "known_error": "On compounds other than oxides and halides in our tests, it missed measured formation enthalpies by 0.06 eV per atom and volumes by 1.6% on average. Its competing phases and elements may have used any of our builds. Put on one zero, their energies agreed within 0.13 meV per atom in nine of ten, but about one magnetic run in fifty ended in another state."}, "notes": ["A learned potential took the relaxation's first steps, and DFT finished it. No distortion of lower symmetry was looked for, except any that an order of spins or orbitals brings, so the crystal may be unstable against one.", "The values with spin–orbit coupling rest on a further run, with no atom moved. All the others leave it out.", "The hull is built from a list of measured and predicted phases of these elements, in the same method. Most of those were relaxed by a learned potential and then loosely by DFT, which in a few left the potential's cell as it was.", "In our tests the cohesive energies of 22 transition metals missed by 0.4 eV per atom on average, and a compound carries its elements' errors in proportion.", "The states at the Fermi level are averaged over about 0.1 eV.", "A label such as Sb1 counts that element's sites, in the structure's order.", "The formation energy is relative to fcc Sr (ferromagnetic in r²SCAN, unlike the real metal; the moments lower that metal by about 8 meV per Sr atom), fcc Pd (ferromagnetic in r²SCAN, unlike the real metal; the moments lower that metal by about 10 meV per Pd atom), fcc Cu and rhombohedral Sb.", "Our list of phases has no other structure of this formula, so none was compared."], "values": {"formation_energy_eV_per_atom": -0.669, "energy_above_hull_meV_per_atom": 10, "cohesive_energy_eV_per_atom": 3.65, "band_gap_eV": 0.0, "states_at_fermi_level_per_eV_per_atom": 0.34, "unenhanced_sommerfeld_coefficient_mJ_per_K2_per_mol_of_atoms": 0.81, "density_g_per_cm3": 7.23, "volume_Å3_per_atom": 23.01, "magnetic_order": "none", "formation_energy_with_spin_orbit_eV_per_atom": -0.666, "band_gap_with_spin_orbit_eV": 0.0, "states_at_fermi_level_with_spin_orbit_per_eV_per_atom": 0.34, "dimensions_of_bonding": 3, "is_polar": false, "nearest_neighbours_Å": {"Cu–Sb": 2.67, "Pd–Sb": 2.67, "Sr–Sb": 3.47}, "neighbours": {"Sr": "8 Sb (4 at 3.47 and 4 at 3.67 Å), 4 Cu at 3.49 Å and 4 Pd at 3.53 Å [1 more Sb at 4.02 Å]", "Pd": "5 Sb (1 at 2.67 and 4 at 2.71 Å) and 4 Sr at 3.53 Å", "Cu": "4 Sb at 2.67 Å, 4 Cu at 3.23 Å and 4 Sr at 3.49 Å", "Sb1": "4 Pd at 2.71 Å, 4 Sb at 3.23 Å and 4 Sr at 3.67 Å [distorted cuboctahedron]", "Sb2": "1 Pd at 2.67 Å, 4 Cu at 2.67 Å and 4 Sr at 3.47 Å [1 more Sr at 4.02 Å]"}, "lowest_mixture_of_other_formulas": [{"formula": "SrCuSb", "space_group": "P6_3/mmc", "share_of_atoms": 0.4, "formation_energy_eV_per_atom": -0.835, "structure_is_from": "the Materials Project"}, {"formula": "SrPd2Sb2", "space_group": "P4/nmm", "share_of_atoms": 0.333, "formation_energy_eV_per_atom": -0.828, "structure_is_from": "the Materials Project"}, {"formula": "PdSb2", "space_group": "Pa-3", "share_of_atoms": 0.2, "formation_energy_eV_per_atom": -0.344, "structure_is_from": "the Materials Project"}, {"formula": "Cu", "share_of_atoms": 0.067}], "energy_above_that_mixture_meV_per_atom": 10}, "structure": {"origin_choice": 2, "cell": {"a": 4.572, "c": 11.008}, "sites": [["Sr", "2c", 0.25, 0.25, 0.2397], ["Pd", "2c", 0.25, 0.25, 0.6318], ["Cu", "2a", 0.75, 0.25, 0], ["Sb", "2b", 0.75, 0.25, 0.5], ["Sb", "2c", 0.25, 0.25, 0.8743]], "relaxed_in": "r²SCAN", "before_relaxation": {"source": "a calculated one, made by putting other elements into a structure from the Materials Project or the Crystallography Open Database and relaxing it with the learned potential PET-OMat", "space_group": "P4/nmm", "origin_choice": 2, "cell": {"a": 4.589, "c": 11.109}, "sites": [["Sr", "2c", 0.25, 0.25, 0.2379], ["Pd", "2c", 0.25, 0.25, 0.6339], ["Cu", "2a", 0.75, 0.25, 0], ["Sb", "2b", 0.75, 0.25, 0.5], ["Sb", "2c", 0.25, 0.25, 0.8744]]}}, "notes_on_the_results": {"notes": ["No lower state came from starting with parallel or opposed spins."]}, "run_times": {"relaxation_and_ground_state": ["The learned potential PET-MAD, first guess at the structure, which DFT may not use (10 atoms): 12 s on 4 vCPUs (AMD EPYC).", "r²SCAN single point, 7 runs (10 atoms): from 8 s (144 k-points, light settings) to 22 s (144 k-points, spin-polarised, light settings) on 4 vCPUs (AMD EPYC), summing to 1.8 min.", "r²SCAN single point, 4 runs (20 atoms, 72 k-points, spin-polarised, light settings): 13 to 20 s each on 16 vCPUs (AMD EPYC), summing to 63 s.", "r²SCAN relaxation (10 atoms, 192 k-points, 4 steps): 13 s on 16 vCPUs (AMD EPYC).", "r²SCAN single point with band energies (10 atoms, 196 k-points, bands at 111 k-points): 11 s on 16 vCPUs (AMD EPYC).", "r²SCAN single point with density of states (10 atoms, 147 k-points, 1,176-point k-mesh for the density of states): 10 s on 16 vCPUs (AMD EPYC).", "r²SCAN+SOC single point with density of states (10 atoms, 147 k-points, 1,176-point k-mesh for the density of states): 32 s on 16 vCPUs (AMD EPYC).", "Together these used 42 vCPU-minutes."]}}